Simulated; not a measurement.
{"formula": "LiGaS2", "space_group": "Pna2_1", "property": "relaxed structure and ground state", "method": {"name": "optB88-vdW", "program": "VASP 6.6.1", "in_general": "The crystal is relaxed with density functional theory in VASP, a plane-wave PAW code, using optB88-vdW, a nonlocal van der Waals functional, with spin. DFT starts from a learned potential's guess (PET-MAD or PET-OMat) where that lies near the starting structure, and from the starting structure too where the guess goes far. A few collinear magnetic orders are tried wherever a moment survives, and the relaxation keeps the starting symmetry unless such an order lowers it. All this is at 0 K, for perfectly ordered crystals, without zero-point energy, spin–orbit coupling or a Hubbard U. VASP gives the energies, forces and stresses, and our own optimiser moves the atoms and the cell, with the stress corrected for the finite cutoff."}, "structure": {"cell": {"a": 6.568, "b": 7.859, "c": 6.277}, "sites": [["Li", "4a", 0.0855, 0.1226, 0], ["Ga", "4a", 0.0744, 0.6259, 0.003], ["S", "4a", 0.0695, 0.6192, 0.3716], ["S", "4a", 0.0922, 0.1331, 0.3854]], "relaxed_in": "optB88-vdW", "starting_structure": "a measured one from the Crystallography Open Database", "before_relaxation": {"space_group": "Pna2_1", "cell": {"a": 6.513, "b": 7.863, "c": 6.218}, "sites": [["Li", "4a", 0.083, 0.123, 0], ["Ga", "4a", 0.0735, 0.626, 0.0068], ["S", "4a", 0.0662, 0.6164, 0.3734], ["S", "4a", 0.0944, 0.1367, 0.392]]}}, "values": {"volume_Å3_per_atom": 20.25, "density_g_per_cm3": 2.89, "formation_energy_eV_per_atom": -1.12, "band_gap_eV": 2.88, "least_direct_gap_eV": 2.88, "magnetic_order": "none"}, "measured": ["Measured at an unlisted temperature: a = 6.513 Å, b = 7.863 Å and c = 6.218 Å (Isaenko et al., Crystal Research and Technology 38, 379, 2003; COD 1531588). The relaxed volume is 1.8% larger. In the measured cell, the relaxed fractional coordinates put every atom within 0.04 Å of its measured place."], "notes_on_the_results": {"notes": ["Relaxed LiGaS₂: space group Pna2_1, 16 atoms in the primitive cell, 20.25 Å³ per atom, 2.89 g/cm³", "Neighbours: Li has 4 S at 2.40 to 2.43 Å [LiS₄ tetrahedron, angles 107 to 113°]. Ga has 4 S (1 at 2.30 and 3 at 2.31 Å) [GaS₄ tetrahedron]. S1 has 2 Ga at 2.30 and 2.31 Å and 2 Li at 2.40 and 2.41 Å. S2 has 2 Ga at 2.31 Å and 2 Li at 2.42 and 2.43 Å. The shortest Li–Ga distance is 3.76 Å, Ga–Ga 3.82 Å and Li–Li 3.85 Å.", "Formation energy: −1.120 eV per atom, from bcc Li (space group Im-3m), α-Ga (space group Cmce) and orthorhombic S₈ (space group Fddd).", "Magnetism: no moments survive from a start with parallel spins.", "Band gap (optB88-vdW): 2.88 eV, direct, at Γ."]}, "run_times": {"this_calculation": ["VASP, optB88-vdW single point, 2 runs (16 atoms): 30 s (3×3×3 k-mesh, spin-polarised, light settings) and 41 s (72 k-points) on 32 vCPUs.", "The learned potential PET-OMat, finite-difference Hessian to precondition DFT's relaxation (16 atoms): 12 s on 4 vCPUs (AMD EPYC).", "VASP, optB88-vdW relaxation (16 atoms, 3×3×3 k-mesh, 3 steps): 64 s on 32 vCPUs (Intel Xeon).", "VASP, optB88-vdW single point with band energies (16 atoms, 36 k-points, bands at 59 k-points): 68 s on 32 vCPUs (Intel Xeon).", "Together these used 1.8 vCPU-hours."]}}